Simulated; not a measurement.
{"formula": "Ti3MoIr2", "space_group": "P4/mmm", "property": "plasma frequency and Fermi velocity", "method": {"name": "r²SCAN", "program": "The DFT code and BoltzTraP2 26.3.1", "known_error": "In our tests on 28 metals, its plasma frequencies missed the measured ones by 13% in the median and were mostly too high, most of all in the magnets Fe and FeSn, at 1.7 and 2.6 times the measured."}, "notes": ["BoltzTraP2 interpolated the bands from 528 irreducible k-points. The sums over the Fermi surface are at 300 K, without spin–orbit coupling. The plasma frequency is Drude's, unscreened. All electrons are taken to have one mean free path λ, which isn't calculated. Correlations that make electrons heavier are left out."], "values": {"plasma_frequency_eV": 3.18, "rms_fermi_velocity_1e5_m_per_s": 2.93, "resistivity_times_mean_free_path_1e-16_ohm_m2": 16.7, "lowest_plasma_frequency_eV": 2.72, "highest_plasma_frequency_eV": 3.38, "resistivity_times_mean_free_path_along_best_axis_1e-16_ohm_m2": 14.1, "resistivity_times_mean_free_path_along_worst_axis_1e-16_ohm_m2": 26.8}, "structure": {"cell": {"a": 3.116, "c": 9.319}, "sites": [["Ti", "1a", 0, 0, 0], ["Ti", "2g", 0, 0, 0.3381], ["Mo", "1d", 0.5, 0.5, 0.5], ["Ir", "2h", 0.5, 0.5, 0.1617]], "relaxed_in": "r²SCAN", "starting_structure": "a calculated one from the Alexandria database"}, "ground_state": {"method": "r²SCAN", "program": "dft", "energy_above_hull_meV_per_atom": 80, "magnetic_order": "none"}, "notes_on_the_results": {"notes": ["The plasma frequency is 3.38 eV in the ab plane and 2.72 along c, with a root mean square of 3.18. On their own k-mesh, these sums have 0.68 states per eV and atom at the Fermi level.", "The resistivity times λ is 14.1 × 10⁻¹⁶ Ω m² in the ab plane and 26.8 along c, with a harmonic mean of 16.7.", "The remaining notes are on the crystal's structure and ground state.", "The crystal lies 80 meV per atom above another structure of this formula, one from Alexandria in space group Cmmm."]}, "run_times": {"this_property": ["r²SCAN single point with band energies, 4 runs (6 atoms, 486 k-points): from 15 s (bands at 98 k-points) to 38 s (bands at 320 k-points) on 4 vCPUs (Intel Xeon), summing to 1.7 min.", "r²SCAN single point with band energies (6 atoms, 486 k-points, bands at 528 k-points): 13 s on 16 vCPUs (Intel Xeon).", "BoltzTraP2, band interpolation and Boltzmann transport, 3 runs (6 atoms): from 3 s (7 bands, 98 irreducible k-points) to 4 s (8 bands, 528 irreducible k-points) on 4 vCPUs (AMD EPYC), summing to 11 s.", "Together these used 11 vCPU-minutes."]}}